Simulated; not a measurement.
{"formula": "TaBTe", "space_group": "R-3m", "property": "band gap", "method": {"name": "HSE06, without phonons or spin–orbit coupling, but for the values that name the coupling", "program": "dft", "known_error": "In our tests HSE06 closed several narrow gaps, of up to 0.3 eV, and an optical one of 0.75 eV. A zero can also be false where the real crystal has a lower symmetry."}, "notes": ["The calculation keeps the crystal's symmetry, so it could miss a gap that needs orbitals or charges to order, or atoms to pair."], "values": {"band_gap_eV": 0.0, "band_gap_with_spin_orbit_eV": 0.0}, "structure": {"cell": {"a": 3.322, "c": 31.792}, "sites": [["Ta", "6c", 0, 0, 0.0471], ["B", "6c", 0, 0, 0.3338], ["Te", "6c", 0, 0, 0.2224]], "relaxed_in": "r²SCAN+rVV10", "starting_structure": "a calculated one from the Alexandria database"}, "ground_state": {"method": "r²SCAN+rVV10", "program": "dft", "energy_above_hull_meV_per_atom": 70, "band_gap_eV": 0.0, "band_gap_with_spin_orbit_eV": 0.0, "magnetic_order": "none"}, "notes_on_the_results": {"notes": ["When HSE06 is made self-consistent with spin–orbit coupling, there is still no gap."]}, "run_times": {"this_property": ["HSE06 single point with band energies (6 atoms, 128 k-points, bands at 5 k-points): 16 s on 16 vCPUs (AMD EPYC).", "HSE06 single point (6 atoms, 128 k-points): 8 s on 16 vCPUs (AMD EPYC).", "r²SCAN+SOC single point with band energies (6 atoms, 338 k-points, with a search for the band edges over many further k-points): 16 s on 16 vCPUs (AMD EPYC).", "HSE06+SOC single point with band energies (6 atoms, 128 k-points, bands at 2 k-points): 70 s on 16 vCPUs (AMD EPYC).", "r²SCAN single point, 2 runs (6 atoms): 6 s (98 k-points) and 11 s (1,024 k-points) on 4 vCPUs (AMD EPYC).", "r²SCAN single point with band energies (6 atoms, 432 k-points, bands at 208 k-points): 10 s on 4 vCPUs (AMD EPYC).", "Together these used 31 vCPU-minutes."]}}